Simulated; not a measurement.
{"formula": "La2RhAu3Ga4", "space_group": "P-4m2", "property": "orbital make-up of the electronic states", "method": {"name": "r²SCAN, with Löwdin's projections of the states", "program": "our DFT code", "known_error": "In our tests on 61 crystals, our DFT code and VASP agreed within 0.05 eV on a centre and 1 point on a share nine times in ten, but another choice of orbitals often changes a share by 10 to 60% of itself, and typically moves a centre by 0.1 eV, or by 0.3 for an early metal's d and 0.7 for a metal's p."}, "notes": ["Our DFT code projects the states on free atoms' orbitals, made orthogonal by Löwdin's method, and our own script averages over energy, so counts and shares are approximate.", "A shell's centre is the mean energy of the middle 80% of its filled states, over all its element's atoms, and its marks are the means around their 10% and 90% points. Its count includes its share of the bonds, so a formally empty shell has one too.", "Energies are from the Fermi level, and states are counted down to −12 eV, or −17 for La 5d, Ga 4s and Ga 4p. A shell may have gaps between its marks, so its centre is a mean and needn't be a level. Weight in a distant band can pull a mark far out, and the centre too.", "Densities of states are of both spins, and are converged to about 5%, except beside narrow peaks and in dips. Those at the Fermi level are averaged over about 0.1 eV, so beside a steep edge they take in its tail.", "The rest of the states lies in shells that aren't named, such as most elements' outer s, or in no orbital, as between the atoms. Most metals' empty p shells aren't projected on, so their neighbours' counts and shares take in part of that weight.", "The d shell of La is wide enough to take in part of the neighbours' states, so its weight in the filled states and at the Fermi level can be too high.", "The f shell of La is empty in the free atom, so its count is mixed in from other states, and its weight in the filled states and at the Fermi level depends much on the projection.", "These states are calculated without spin–orbit coupling, which would split Au 5d."], "structure": {"cell": {"a": 4.392, "c": 10.518}, "sites": [["La", "2g", 0, 0.5, 0.2494], ["Rh", "1a", 0, 0, 0], ["Au", "1b", 0.5, 0.5, 0], ["Au", "2g", 0, 0.5, 0.6346], ["Ga", "1c", 0.5, 0.5, 0.5], ["Ga", "1d", 0, 0, 0.5], ["Ga", "2g", 0, 0.5, 0.8777]], "relaxed_in": "r²SCAN", "starting_structure": "a calculated one from the Alexandria database"}, "values": {"filled_shells": {"La 5d": {"electrons_per_atom": 2.0, "centre_eV": -2.59, "lower_mark_eV": -7.1, "upper_mark_eV": -0.3}, "La 4f": {"electrons_per_atom": 0.2, "centre_eV": -1.92, "lower_mark_eV": -5.6, "upper_mark_eV": -0.2}, "Rh 4d": {"electrons_per_atom": 8.4, "centre_eV": -2.27, "lower_mark_eV": -3.9, "upper_mark_eV": -0.9}, "Au 5d": {"electrons_per_atom": 9.5, "centre_eV": -5.36, "lower_mark_eV": -6.4, "upper_mark_eV": -4.0}, "Ga 4s": {"electrons_per_atom": 1.2, "centre_eV": -6.66, "lower_mark_eV": -9.0, "upper_mark_eV": -2.0}, "Ga 4p": {"electrons_per_atom": 2.2, "centre_eV": -3.06, "lower_mark_eV": -6.7, "upper_mark_eV": -0.5}}, "states_at_the_fermi_level_per_eV_per_atom": 0.54, "mean_states_per_eV_per_atom_in_ranges_from_the_fermi_level": {"−1.5 to 0 eV": 0.53, "−0.3 to 0 eV": 0.57, "0 to 0.3 eV": 0.54, "0 to 1.5 eV": 0.46}, "shares_at_the_fermi_level_percent": {"Ga 4p": 33, "La 5d": 30, "Rh 4d": 18, "Au 5d": 6, "La 4f": 3, "Ga 4s": 3, "the rest": 7}, "states_at_the_fermi_level_per_eV_per_atom_of_its_element": {"La 5d": 0.79, "La 4f": 0.079, "Rh 4d": 0.97, "Au 5d": 0.11, "Ga 4s": 0.037, "Ga 4p": 0.45}}, "ground_state": {"method": "r²SCAN", "program": "our DFT code", "energy_above_hull_meV_per_atom": 27, "magnetic_order": "none"}, "notes_on_the_results": {"notes": ["Within 1.5 eV of the Fermi level the density of states, per eV and atom and averaged over about 0.1 eV, is highest (0.62) at +0.35 eV. Within 1.5 eV of the Fermi level it is lowest (0.39) at +0.85 eV."]}, "run_times": {"this_property": ["Our DFT code, r²SCAN single point with density of states (10 atoms, 256 k-points, 1,575-point k-mesh for the density of states): 36 s on 16 vCPUs (AMD EPYC)."]}}